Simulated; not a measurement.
{"formula": "MgNiPt2", "space_group": "Cmmm", "property": "magnetic ground state among collinear orders", "method": {"name": "r²SCAN", "program": "dft", "known_error": "On metals of V to Ni other than oxides and halides in our tests, it told rightly whether a magnet has a net moment or is an antiferromagnet in 82 of 96, made strong magnets' net moments 14% too large on average, and gave moments to 13 of 22 that have no magnetic order. Its competing phases and elements may have used any of our builds. Put on one zero, their energies agreed within 0.13 meV per atom in nine of ten, but about one magnetic run in fifty ended in another state."}, "notes": ["The moments are spins alone, and a site's is that within a sphere whose radius is about 0.4 of its atom's shortest bond.", "The values with spin–orbit coupling rest on a further run, with no atom moved and the spins started along c. All the others leave it out.", "Moments that are too large can reverse the polarisation's sign, as they do in iron.", "In our tests r²SCAN made most magnetic metals' net moments too large, a few by over half. A weak moment can be several times too large, and even a large one may not be real."], "caution": "Some of these results are doubtful; see the notes after them.", "structure": {"cell": {"a": 5.598, "b": 7.122, "c": 2.831}, "sites": [["Mg", "2a", 0, 0, 0], ["Ni", "2b", 0.5, 0, 0], ["Pt", "4f", 0.25, 0.25, 0.5]], "relaxed_in": "r²SCAN", "starting_structure": "a calculated one from the Alexandria database"}, "values": {"magnetic_order": "ferromagnetic", "kind_of_order_is_decided_in_this_method": false, "net_moment_μB_per_formula_unit": 1.1, "magnetisation_T": 0.23, "site_moments_μB": {"Ni": 0.88, "Pt": 0.16}, "spin_polarisation_at_fermi_level_percent": -44, "with_spin_orbit": {"sizes_of_spin_moments_μB": {"Ni": 0.87, "Pt": 0.16}, "net_spin_moment_μB_per_formula_unit": 1.09}, "without_it_on_the_same_k_points": {"sizes_of_spin_moments_μB": {"Ni": 0.89, "Pt": 0.16}, "net_spin_moment_μB_per_formula_unit": 1.11}, "list_of_orders": [{"order": "parallel spins", "energy_meV_per_magnetic_atom": 0}, {"order": "spins opposed in none of the Ni–Ni pairs at 2.83 Å, half at 4.53 Å and none at 5.59 Å", "energy_meV_per_magnetic_atom": 2.5}, {"order": "spins opposed in all of the Ni–Ni pairs at 2.83 Å, none at 4.53 Å and none at 5.59 Å", "energy_meV_per_magnetic_atom": 5.9}, {"order": "spins opposed in none of the Ni–Ni pairs at 2.83 Å, all at 4.53 Å and none at 5.59 Å", "energy_meV_per_magnetic_atom": 17.9}]}, "ground_state": {"method": "r²SCAN", "program": "dft", "energy_above_hull_meV_per_atom": 41}, "notes_on_the_results": {"notes": ["By their coarse meshes of k-points, the list's energies can be several meV off.", "The polarisation is averaged over about 0.1 eV, and is negative since it favours the minority spin.", "The magnetic order is undecided, since the lowest states are too close to rank with confidence. One of them has opposed spins and no net moment, and the values are for another.", "No state is clearly lower than this one, of those found from 11 collinear starts. The list's distances and energies, per Ni, are from rougher runs with fewer k-points, on the structure relaxed from parallel spins. With the two compared states relaxed and with the full k-points, the best other state (spins opposed in all of the pairs at 2.83 Å, none at 4.53 Å and none at 5.59 Å) lies 0.2 meV per Ni lower. That is so slight that parallel spins are shown by convention. The list leaves out further states, from +20 up."]}}